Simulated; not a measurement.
{"what": "The passage of one Ne atom from the gas through monolayer 1H-MoSe₂ with O in place of one Se of the upper face.", "series": ["Gases through monolayer 1H-MoSe₂ with O in place of one Se of the upper face (the gas changes)", "Ne through openings in monolayer 1H-MoSe₂ (the opening changes)", "Ne through sheets with O in place of one chalcogen of the upper face (the sheet changes)"], "method": "Plane-wave PAW DFT in VASP 6.6.1, with Gaussian smearing of 0.01 eV, and a correction of the energy for the cell's dipole. Structures, and every value that names no other method, are from r²SCAN+rVV10 on Γ alone, at its own lattice constant. Structures, paths and vibrations are on quicker settings (450 eV, coarser grids and softer datasets), and the values under energies are single points at 500 eV. At each minimum and top the next lower total moment was tried too. So was the next higher, if the free guest and the empty sheet have that much, if moments were opposed, or if the gap for turning a spin was under 1.2 eV. Where a low-lying state had two or more unpaired electrons on separate atoms, one start with those opposed was tried as well. The values of HSE06+D3(BJ), rev-vdW-DF2, RPBE+D3(0) are single points at those structures, from r²SCAN+rVV10's lowest spin state and any of another total within 0.4 eV, and not their own minima or saddles. D3 is added by the library dftd3, with no three-body term. Each value under energies includes the change that r²SCAN+rVV10 gave on a shifted 2×2 k-mesh. The periodic cell is neutral, with one guest, and the sheet free-standing, with no substrate or field. Spin is collinear, with no spin–orbit coupling. Energies are static, with no zero-point or thermal terms, except where they say so.", "search": "The learned potential PET-MAD-S 1.6 proposed the structures. It relaxed the gas from 36 random places and turns within the sheet, each at a fixed height and within 2.1 Å of the defect's middle, and from ten above it. From 6 of the lowest of those in which the gas and the sheet stayed whole, it pulled the gas out to both sides, which gave no whole way through. For its well, r²SCAN+rVV10 also relaxed the gas from just over that middle. Minima were relaxed in r²SCAN+rVV10 with every atom free and the cell fixed. No way was tried on which the gas comes out in pieces or changes atoms with the sheet, and reactions weren't searched for, so a lower route or minimum may exist.", "lab_check": "This kind missed four of its five marks against measurements, in r²SCAN+rVV10, one of them only for want of two rates. The barriers out of bilayer silica's cage for Ar, Kr and Xe are 1% under, 11% over and 22% over those that we infer from release temperatures on Ru (Zhong et al., Adv. Funct. Mater. 29, 1806583), so their rise from Ar to Xe is 57% too steep. Ten wells on graphene are 19% deeper in all than values scaled from graphite's, and neon's twice as deep. Three wells' heights are within 4%. Of twelve measured limits on rates through perfect sheets, ten are met, and for two we have no rate. We found no measured barrier for a known vacancy, boundary or hole, so those are unchecked.", "known_errors": "The search can miss a lower path or minimum. Eight random cases were searched again, harder and from another seed: seven gave the same within 2 meV, and one a top 16% higher. In cells 1.8 times as large, three cases on graphene and h-BN had tops and wells within 7%. The other functionals are at the main one's lattice constant, so part of their spread is strain. In graphene and h-BN, RPBE gains about 0.8 eV for each Å by which the sheet's bonds lengthen in all, which can be most of a low barrier, and rev-vdW-DF2 a third of that. On the chalcogenides that turns the relaxations' noise into up to 0.01 eV, or all of helium's well. ", "definitions": "Energies count from the free, relaxed gas and the empty sheet, unless they say otherwise. The path runs from above the sheet to below it. A height is that of the gas's centre of mass over the sheet's middle plane, as that lies about the opening. A well is a minimum in which the gas is whole, and none of its atoms lies within 1.2 times their covalent radii's sum of one of the sheet's. A minimum that fails that test counts as bonded, but for a noble gas's. The energy that is simply called the well's is that of the lowest before the path's first hump, or where the faces are alike, of any deeper one after its last, whose mirror image would come first. One within the opening is any between the first and last humps, and can lie outside the sheet. The contacts are the shortest, and the tightest for the atoms' covalent radii, and needn't be whole shells. An element's widening is the mean move, away from the gas and within the sheet's plane, of its atom that is nearest to the gas and any up to 0.3 Å further.", "empty_sheet": {"cell": "Mo27Se53O1", "lattice_constant_A": 3.308, "faces_are_alike": false, "widest_straight_channel_radius_to_the_nuclei_A": 1.84, "cell_moment_muB": 0, "gap_between_the_cells_levels_at_Γ_eV": {"r²SCAN+rVV10": 1.53, "HSE06+D3(BJ)": 1.89}, "about": "It was relaxed from the lowest form that an earlier search, in our DFT code, had found from starts near the plain cut. One whose atoms have hopped to other sites could be lower.", "largest_move_as_the_opening_relaxed_A": 0.25}, "free_gas": {"moment_muB": 0}, "outcome": "There is no barrier to give, as the learned potential found no way on which the gas came through whole and left the sheet's atoms in their places. DFT didn't test that.", "energies": {"well_over_the_free_gas_eV": {"r²SCAN+rVV10": -0.085, "HSE06+D3(BJ)": -0.061, "rev-vdW-DF2": -0.063, "RPBE+D3(0)": -0.058}}, "agreement": {"well_over_the_free_gas": "The 4 functionals span 0.027 eV (32% of r²SCAN+rVV10's value), and agree on the sign."}, "well": {"height_A": 3.97, "from_the_axis_A": 0.07, "closest_contacts_A": ["Ne to O 2.87"], "bader_charge_e": -0.01, "largest_move_of_a_sheet_atom_A": 0.01, "cell_moment_muB": 0, "gap_between_the_cells_levels_at_Γ_eV": {"r²SCAN+rVV10": 1.54, "HSE06+D3(BJ)": 1.89}}, "structures": {"about": "Cartesian positions in Å, from r²SCAN+rVV10, of the guest and then of 24 of the sheet's atoms about its way.", "cell": [[14.884, 8.593, 0.0], [-14.884, 8.593, 0.0], [0.0, 0.0, 17.0]], "empty": ["Mo 3.29 -1.90 -0.03", "Mo 1.55 0.90 -0.10", "Se 3.21 0.01 1.62", "Se 3.30 0.01 -1.69", "Mo 4.94 0.96 0.00", "Mo -1.55 0.90 -0.10", "O 0.00 0.00 0.94", "Se 0.00 0.00 -1.90", "Mo -3.30 3.79 0.00", "Se -1.61 2.77 1.62", "Se -1.66 2.85 -1.69", "Mo 0.00 3.79 -0.03", "Se 1.61 2.77 1.62", "Se 1.66 2.85 -1.69", "Mo 3.30 3.79 0.00", "Mo -3.29 -1.90 -0.03", "Se -1.59 -2.78 1.62", "Se -1.64 -2.87 -1.69", "Mo 1.64 -4.75 0.00", "Mo 0.00 -1.79 -0.10", "Se 1.59 -2.78 1.62", "Se 1.64 -2.87 -1.69", "Se -3.21 0.01 1.62", "Se -3.30 0.01 -1.69"], "well": ["Ne 0.06 0.02 3.80", "Mo 3.29 -1.90 -0.03", "Mo 1.55 0.90 -0.10", "Se 3.20 0.01 1.62", "Se 3.30 0.01 -1.69", "Mo 4.93 0.96 0.00", "Mo -1.55 0.90 -0.10", "O 0.00 0.00 0.93", "Se 0.00 0.00 -1.91", "Mo -3.30 3.79 0.00", "Se -1.61 2.77 1.62", "Se -1.66 2.86 -1.69", "Mo 0.00 3.79 -0.03", "Se 1.61 2.77 1.62", "Se 1.66 2.86 -1.69", "Mo 3.30 3.79 0.00", "Mo -3.29 -1.90 -0.03", "Se -1.59 -2.78 1.62", "Se -1.64 -2.87 -1.69", "Mo 1.64 -4.75 0.00", "Mo 0.00 -1.79 -0.10", "Se 1.59 -2.78 1.62", "Se 1.64 -2.87 -1.69", "Se -3.20 0.01 1.62", "Se -3.30 0.01 -1.69"]}, "run_times": ["r²SCAN+rVV10 relaxations of the perfect sheet's unit in VASP, at eight lattice constants (3 atoms): 997 s on 32 vCPUs (AMD EPYC).", "r²SCAN+rVV10 relaxation in VASP, with any trials of other spin states, 4 runs (81 to 82 atoms): 391 to 1,008 s each on 32 vCPUs (AMD EPYC, Intel Xeon).", "a search for resting places and paths, by the learned potential PET-MAD-S 1.6 (82 atoms): 383 s on 8 vCPUs (Intel Xeon).", "single points in VASP, with any trials of other spin states, by r²SCAN+rVV10, rev-vdW-DF2, RPBE+D3(0), 2 runs (81 to 82 atoms): 3,492 to 4,919 s each on 16 vCPUs (AMD EPYC).", "single points in VASP, with any trials of other spin states, by r²SCAN+rVV10, HSE06+D3(BJ), 2 runs (81 to 82 atoms): 3,014 to 3,336 s each on 32 vCPUs (AMD EPYC, Intel Xeon).", "single points in VASP, with any trials of other spin states, by r²SCAN+rVV10, rev-vdW-DF2, RPBE+D3(0) (1 atoms): 233 s on 8 vCPUs (AMD EPYC).", "single points in VASP, with any trials of other spin states, by r²SCAN+rVV10, HSE06+D3(BJ) (1 atoms): 179 s on 8 vCPUs (AMD EPYC).", "single points in VASP, with any trials of other spin states, by r²SCAN+rVV10 (1 atoms): 58 s on 8 vCPUs (AMD EPYC)."]}